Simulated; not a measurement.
{"conductor": "Pt2Al3 (space group P-3m1)", "space_group": "P-3m1 (164)", "shape": "a free-standing (10-10) film with both faces ending in Al", "atoms_in_the_bare_cut's_repeat": "Al4Pt2", "nominal_thickness_nm_at_r²SCAN's_lattice": 0.44, "series": ["The (10-10) films of Pt2Al3 (space group P-3m1) with both faces ending in Al"], "about": "The ballistic conductance counts the channels that are open along the current, with the atoms at rest. It's the most that this perfect periodic structure could pass, with ideal contacts, and isn't a resistivity: a real line conducts far less once it's longer than a mean free path, and roughness can scatter its surface's states most.", "method": "Plane-wave PAW DFT in VASP, in r²SCAN, PBEsol, RPBE and PBEsol+SOC, at 450 eV, with the datasets Al and Pt, about 15 Å of vacuum and no dipole correction. The structure is r²SCAN's, and in PBEsol and RPBE it's scaled evenly to that method's own bulk volume, without being relaxed again. PBEsol+SOC adds spin–orbit coupling to PBEsol's converged potential, without further self-consistency. The self-consistent run, which gives the work function, has a Gaussian smearing of 0.06 eV, and k-points that span 60 Å or more. In its fixed potential we took the bands and their slopes at 225 k-points in r²SCAN, on a mesh that is 2 times as fine near the Fermi level. Our own script then continued each level linearly across its cell of that mesh, found the chemical potential at 300 K, and averaged the number of open channels over the electrons' energies. The bulk's values are calculated likewise, along the same direction. The nominal thickness is that of a layer that holds the conductor's atoms at the bulk's mean volume for an atom. The excess energy is at 0 K, over as much of the bulk crystal as its atoms make, with the rest as Al metal. That is a lower bound, as the conductor may form a richer compound before it can stand beside that element. 1 fΩ m² is 10⁻¹⁵ Ω m², and one quantum is 77.5 µS.", "structure_found_by": "It's a flat cut through the crystal. It keeps r²SCAN's bulk lattice along its plane, in the shortest repeat. PBEsol relaxed all its atoms, both as cut and from a shaken start with no symmetry. The shaken one ended no lower, to within 4 meV, so r²SCAN then relaxed the other. Longer repeats and other packings weren't searched, so it needn't be the lowest form, and a real film might reconstruct or break up. r²SCAN's relaxation has 0.1 eV of smearing, and k-points that span 40 Å or more. With those it also tried a start with parallel moments and one with mixed signs. No moment of 0.1 μB stayed that lowers the cell by 3 meV, so the final runs start with no spin.", "tests": "Our sums gave free electrons' exact conductance within 1% in one, two and three dimensions, but they can miscount at a node or a small gap, usually upwards, unless the mesh there is very fine. Several metals' bulk conductances are within about 1% of those that a second code, our DFT code, gave by another method, and CoSi's and CuAl2's within 3%. A finer mesh moved most tested bulks' by at most about 1%. In seven films, of Cu, Ru, Mo, NiAl, MoP, CoSi and NbAs, a cutoff of 600 eV, 5 Å more vacuum, denser k-points or a finer mesh for the bands moved r²SCAN's conductance by at most 1.1%, its excess energy by 0.4% and its work function by 0.03 eV (0.7%). ", "lab_check": "The conductance hasn't been checked against measurements. The work functions missed our check, on 24 clean faces of ten elements, in films of 1.5 nm or more, against Derry, Kern and Worth's recommended values (as arXiv:1902.07811 quotes them). On average r²SCAN's were 0.28 eV (5.9%) off, PBEsol's 0.20 eV (4.2%) and RPBE's 0.41 eV (8.7%), mostly too low, where our mark was 5%. Their changes between faces were 38 to 43% off, against a mark of 35%, though about 89% had the right sign.", "doubts": ["Some of these results are doubtful; see the notes after them."], "results": {"r²SCAN": {"ballistic_conductance_along": {"[1-210]": {"in_quanta_of_2e2_over_h_per_nm_of_width": 2.03, "per_area_of_the_cross_section_per_fOhm_m2": 0.359, "the_bulk's_per_fOhm_m2": 0.484, "over_the_bulk's": 0.742, "quanta_with_the_chemical_potential_shifted_by_eV": {"-0.2": 1.54, "+0.1": 4.06, "+0.2": 4.17}, "conductivity_over_the_bulk's_if_all_states_had_one_lifetime": 0.438}, "[0001]": {"in_quanta_of_2e2_over_h_per_nm_of_width": 0.635, "per_area_of_the_cross_section_per_fOhm_m2": 0.112, "the_bulk's_per_fOhm_m2": 0.32, "over_the_bulk's": 0.351, "quanta_with_the_chemical_potential_shifted_by_eV": {"-0.2": 0.657, "-0.1": 0.453, "+0.1": 0.849, "+0.2": 0.823}, "conductivity_over_the_bulk's_if_all_states_had_one_lifetime": 0.18}}, "density_of_states_at_the_chemical_potential_per_eV_and_atom_of_the_conductor": 0.309, "the_bulk's_density_of_states": 0.167, "work_function_eV": 4.09, "excess_energy_eV_per_atom": 0.622, "excess_energy_per_nominal_surface_J_m2": 1.37}, "PBEsol": {"lengths_scaled_by": 0.9989, "ballistic_conductance_along": {"[1-210]": {"in_quanta_of_2e2_over_h_per_nm_of_width": 2.36, "per_area_of_the_cross_section_per_fOhm_m2": 0.418, "the_bulk's_per_fOhm_m2": 0.485, "over_the_bulk's": 0.862, "quanta_with_the_chemical_potential_shifted_by_eV": {"-0.2": 1.71, "-0.1": 1.16, "+0.1": 4.11, "+0.2": 4.24}}, "[0001]": {"in_quanta_of_2e2_over_h_per_nm_of_width": 0.717, "per_area_of_the_cross_section_per_fOhm_m2": 0.127, "the_bulk's_per_fOhm_m2": 0.33, "over_the_bulk's": 0.385, "quanta_with_the_chemical_potential_shifted_by_eV": {"-0.2": 0.701, "-0.1": 0.506, "+0.1": 0.897, "+0.2": 0.918}, "conductivity_over_the_bulk's_if_all_states_had_one_lifetime": 0.188}}, "density_of_states_at_the_chemical_potential_per_eV_and_atom_of_the_conductor": 0.332, "the_bulk's_density_of_states": 0.176, "work_function_eV": 4.08, "excess_energy_eV_per_atom": 0.639, "excess_energy_per_nominal_surface_J_m2": 1.41}, "RPBE": {"lengths_scaled_by": 1.0132, "ballistic_conductance_along": {"[1-210]": {"in_quanta_of_2e2_over_h_per_nm_of_width": 3.17, "per_area_of_the_cross_section_per_fOhm_m2": 0.554, "the_bulk's_per_fOhm_m2": 0.474, "over_the_bulk's": 1.17, "quanta_with_the_chemical_potential_shifted_by_eV": {"-0.2": 2.03, "-0.1": 1.91, "+0.1": 4.2, "+0.2": 4.24}, "conductivity_over_the_bulk's_if_all_states_had_one_lifetime": 0.854}, "[0001]": {"in_quanta_of_2e2_over_h_per_nm_of_width": 0.793, "per_area_of_the_cross_section_per_fOhm_m2": 0.139, "the_bulk's_per_fOhm_m2": 0.323, "over_the_bulk's": 0.43, "quanta_with_the_chemical_potential_shifted_by_eV": {"-0.2": 0.75, "-0.1": 0.606, "+0.1": 0.915, "+0.2": 0.887}, "conductivity_over_the_bulk's_if_all_states_had_one_lifetime": 0.203}}, "density_of_states_at_the_chemical_potential_per_eV_and_atom_of_the_conductor": 0.334, "the_bulk's_density_of_states": 0.181, "work_function_eV": 4.03, "excess_energy_eV_per_atom": 0.527, "excess_energy_per_nominal_surface_J_m2": 1.13}, "PBEsol+SOC": {"lengths_scaled_by": 0.9989, "ballistic_conductance_along": {"[1-210]": {"in_quanta_of_2e2_over_h_per_nm_of_width": 2.19, "per_area_of_the_cross_section_per_fOhm_m2": 0.389, "the_bulk's_per_fOhm_m2": 0.478, "over_the_bulk's": 0.813, "quanta_with_the_chemical_potential_shifted_by_eV": {"-0.2": 1.55, "+0.1": 4.07, "+0.2": 4.16}, "conductivity_over_the_bulk's_if_all_states_had_one_lifetime": 0.496}, "[0001]": {"in_quanta_of_2e2_over_h_per_nm_of_width": 0.657, "per_area_of_the_cross_section_per_fOhm_m2": 0.117, "the_bulk's_per_fOhm_m2": 0.304, "over_the_bulk's": 0.383, "quanta_with_the_chemical_potential_shifted_by_eV": {"-0.2": 0.669, "-0.1": 0.46, "+0.1": 0.861, "+0.2": 0.848}, "conductivity_over_the_bulk's_if_all_states_had_one_lifetime": 0.203}}, "density_of_states_at_the_chemical_potential_per_eV_and_atom_of_the_conductor": 0.319, "the_bulk's_density_of_states": 0.178}}, "agreement_on_the_conductance_per_area": {"[1-210]": {"range_across_methods_as_percent_of_their_mean": 45, "it_is": "above the bulk's in some methods, and below it in others"}, "[0001]": {"range_across_methods_as_percent_of_their_mean": 21, "it_is": "below the bulk's in every method"}}, "inside_the_film": {"about": "In r²SCAN. The shares of the conductance along [1-210] weigh each state by its projections on the atoms' spheres, which favour d orbitals.", "layers": 4, "spacings_of_the_top_layers_in_the_bulk_and_here_A": [[1.215, 1.146], [1.215, 1.237], [1.215, 1.146]], "percent_of_the_conductance_by_layer_from_the_top": [["Al", 16.2], ["AlPt", 33.8], ["AlPt", 33.8], ["Al", 16.2]]}, "structure_in_r²SCAN": {"repeat_A": [[4.2083, 0.0, 0.0], [0.0, 5.1892, 0.0]], "currents'_directions": {"[1-210]": [1.0, 0.0, 0.0], "[0001]": [0.0, 1.0, 0.0]}, "atoms_A": [["Al", 2.104, 0.244, 7.535], ["Pt", 0.0, 0.811, 8.616], ["Al", 0.0, 3.328, 8.746], ["Pt", 2.104, 4.378, 9.984], ["Al", 2.104, 1.861, 9.854], ["Al", 0.0, -0.244, 11.065]]}, "notes_on_the_results": {"doubts": ["In r²SCAN, PBEsol and PBEsol+SOC the conductance changes by over half within 0.1 eV of the chemical potential, so a small error in the levels would move it much."]}, "run_times": ["r²SCAN relaxation of a bulk crystal, in VASP, 4 runs (1 to 5 atoms): 12 to 203 s each on 16 vCPUs (AMD EPYC, Intel Xeon).", "r²SCAN bands of a bulk crystal, in VASP (5 atoms): 246 s on 32 vCPUs (AMD EPYC).", "PBEsol relaxation of a bulk crystal, in VASP, 4 runs (1 to 5 atoms): 6 to 69 s each on 16 vCPUs (AMD EPYC).", "PBEsol bands of a bulk crystal, in VASP (5 atoms): 150 s on 32 vCPUs (Intel Xeon).", "RPBE relaxation of a bulk crystal, in VASP, 4 runs (1 to 5 atoms): 6 to 86 s each on 16 vCPUs (AMD EPYC).", "RPBE bands of a bulk crystal, in VASP (5 atoms): 104 s on 32 vCPUs (AMD EPYC).", "PBEsol bands with spin–orbit coupling of a bulk crystal, in VASP (5 atoms): 819 s on 32 vCPUs (AMD EPYC).", "PBEsol relaxation of a film, in VASP, 2 runs (6 atoms): 98 to 180 s each on 16 vCPUs (AMD EPYC).", "r²SCAN relaxation of a film, in VASP (6 atoms): 267 s on 16 vCPUs (AMD EPYC).", "r²SCAN single point of a film, in VASP, 2 runs (6 atoms): 146 to 271 s each on 16 vCPUs (AMD EPYC).", "r²SCAN bands of a film, in VASP (6 atoms): 838 s on 16 vCPUs (AMD EPYC).", "r²SCAN single point of a bulk crystal, in VASP, 2 runs (1 to 5 atoms): 20 to 720 s each on 16 vCPUs (AMD EPYC).", "PBEsol bands of a film, in VASP (6 atoms): 340 s on 16 vCPUs (AMD EPYC).", "PBEsol single point of a bulk crystal, in VASP, 2 runs (1 to 5 atoms): 5 to 121 s each on 16 vCPUs (AMD EPYC).", "RPBE bands of a film, in VASP (6 atoms): 279 s on 16 vCPUs (AMD EPYC).", "RPBE single point of a bulk crystal, in VASP, 2 runs (1 to 5 atoms): 37 to 217 s each on 16 vCPUs (AMD EPYC).", "PBEsol bands with spin–orbit coupling of a film, in VASP (6 atoms): 1,629 s on 16 vCPUs (Intel Xeon)."]}